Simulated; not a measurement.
{"formula": "PbTi3O7", "space_group": "P2_1/m", "property": "point defect", "of": {"defect": "Pb on Ti's site", "site": ["Ti", "2e", 0.5516, 0.25, 0.8986]}, "method": {"name": "r²SCAN supercell at one k-point, searched from several starting structures in PBEsol, corrected for its size, and set against HSE06's band edges", "program": "VASP 6.6.1, with our DFT code for the band edges and the permittivity, and pydefect 0.10.1 for the correction", "known_error": "This sort of defect wasn't checked systematically, but donors' levels deeper than 0.1 eV were 0.4 eV from measured ones on average, and anion vacancies' 0.6 eV; formation energies were 0.5 eV off for Schottky and Frenkel pairs, nearly all in halides, and a like calculation of neutral oxygen vacancies was 0.8 eV off."}, "notes": ["An electron that might trap itself beside it wasn't sought. Only the nearest neighbours are listed, so longer bonds may be left out. In such a compound of Pb and Ti, HSE06's gap may be too wide as well as too narrow, and the levels' depths err with it. The edges' error also passes into the formation energies of charged states, and of those with a shallow or localised carrier.", "The remaining notes are on the crystal's structure and ground state.", "The gap in r²SCAN is typically 20 to 30% too narrow, by our tests."], "caution": "Some of these results are doubtful; see the notes after them.", "structure": {"cell": {"a": 6.608, "b": 3.805, "c": 10.756, "beta": 98.2}, "sites": [["Pb", "2e", 0.0043, 0.25, 0.1503], ["Ti", "2e", 0.2537, 0.25, 0.6553], ["Ti", "2e", 0.5516, 0.25, 0.8986], ["Ti", "2e", 0.6942, 0.25, 0.5653], ["O", "2e", 0.2505, 0.25, 0.8237], ["O", "2e", 0.3556, 0.25, 0.4788], ["O", "2e", 0.4739, 0.25, 0.0732], ["O", "2e", 0.566, 0.25, 0.7143], ["O", "2e", 0.7444, 0.25, 0.383], ["O", "2e", 0.8324, 0.25, 0.9443], ["O", "2e", 0.9552, 0.25, 0.6291]], "relaxed_in": "r²SCAN", "starting_structure": "a calculated one from the Materials Project"}, "values": {"host_band_gap_eV": 3.31, "stable_charges": [0, -2], "further_charges_may_be_stable": true, "transition_levels": [{"charges": "0/-2", "above_valence_band_eV": 2.23, "below_conduction_band_eV": 1.09}], "formation_energy_with_fermi_level_at_valence_band_top_eV": {"0": 1.79, "-1": 4.22, "-2": 6.24}, "formation_energy_with_fermi_level_in_mid_gap_eV": 1.79, "growth_for_these_energies": {"favours_the_defect": "most", "chemical_potentials_from_elements_at_0_K_eV": {"Pb": -1.6, "Ti": -7.82}, "in_equilibrium_with": ["O₂ gas at 1000 K and 1 bar", "solid PbTiO₃ from the Materials Project"]}, "opposite_growth": {"chemical_potentials_from_elements_at_0_K_eV": {"Pb": 0.0, "Ti": -4.31}, "in_equilibrium_with": ["elemental Pb", "solid TiO₂ from the Materials Project"], "adds_to_formation_energy_eV": 1.92}, "capture_of_a_carrier": {"charge_before": -2, "captures": "hole", "zero_phonon_line_eV": 2.02, "relaxation_energy_eV": 0.88, "mean_phonon_energy_meV": 57, "huang_rhys_factor": null, "classical_barrier_to_nonradiative_capture_eV": 0.36, "emission_peak_if_radiative_eV": 1.13, "emission_width_at_300_K_eV": 0.59}}, "ground_state": {"method": "r²SCAN", "program": "our DFT code", "energy_above_hull_meV_per_atom": 0, "magnetic_order": "none"}, "notes_on_the_results": {"notes": ["Charges from +2 to −2 were calculated, in a supercell of 88 atoms whose images lie 10.1 Å apart. There, at one mean-value k-point, away from Γ, VASP relaxed 18 defect structures with PBEsol, and then, with r²SCAN, the best at each charge that the defect held. A relaxation stops, often at its first step in the second functional, once it is predicted to gain under 4 meV more in the first or 8 meV in the second, and that gain is counted. One that runs out of steps may have up to 50 meV left. The size correction (after Kumagai and Oba) uses a static permittivity of 32 to 65 by axis. Of three sites it is on the one that is lowest at a charge of 0, by 0.08 and 0.13 eV in PBEsol. Its other charges were started only there, and on another site its levels may differ.", "Aligned by the mean electrostatic potential, HSE06's valence-band top lies 0.42 eV below r²SCAN's, and its conduction-band bottom 0.55 eV above r²SCAN's, whose gap is 2.35 eV with the supercell's settings. These values leave out spin–orbit coupling, which hardly changes the ground state's gap. Unless it is said below, a deep level stays put while those edges move, so its depth changes by that edge's shift.", "The level (0/−2) takes more than one electron at once (negative U), and there the charge −1 lies 0.21 eV higher.", "At a charge of 0, it has 6 O at 2.06 to 2.24 Å, where Ti had 6 O at 1.85 to 2.04 Å. At a charge of −2, it has 6 O at 2.24 to 2.54 Å, where Ti had 6 O at 1.85 to 2.04 Å, and lies 0.4 Å off the site, and one O atom has moved 0.8 Å away from the defect's site. At a charge of +1 the defect has the localised hole. 31% of its orbital is on one Pb, with 40% in all on four O nearby. The Pb's 5 bonds to O, of 2.33 to 2.57 Å, shorten by between 0.12 and 0.16 Å. The Pb moves 0.20 Å relative to those neighbours.", "At a charge of −2 the defect can capture a hole from the valence-band top, which frees 2.02 eV. The atoms then move, by 4.8 amu^½ Å in mass-weighted distance, and give 0.88 eV to phonons, so the emission peaks at 1.13 eV. Of that relaxation, 0.25 eV is the correction for the cell's size, mostly for the ions' polarisation beyond it. The motion and its forces are only those within the cell. By the forces that set off that motion, the phonons' mean energy is 57 meV, and so the Huang–Rhys factor is 16. That makes the band 0.53 eV wide at half its height in the cold, and 0.59 eV at 300 K. The two states' parabolas cross 0.36 eV up, which is the classical barrier to capture without light. Any error in HSE06's gap passes into these energies. This capture is at the level (−1/−2), 2.02 eV above the valence-band top and 1.30 eV below the conduction-band bottom. That isn't among the levels above, since the state at a charge of −1 misses being stable by 0.21 eV where it comes nearest. In that state, with one unpaired electron and 44% of the atoms' spin on one Pb and one O, it has 6 O at 2.14 to 2.38 Å, where Ti had 6 O at 1.85 to 2.04 Å. Stiff modes rule the phonons' mean energy, and far softer ones the atoms' motion, so that Huang–Rhys factor can't be trusted. The hole is taken from its band's edge, though by this method it first traps itself in this crystal, by 0.41 eV, which would lower the zero-phonon line by as much. In our tests in GaN, this method's emission peaks were 0.15 to 0.9 eV too low.", "A separate search, for the crystal's doping limits, found this defect lower, with a formation energy at the valence-band top of 5.96 eV at a charge of −2, though perhaps on another site. So a stable charge or a level may be missing or wrong here. A hole traps itself beside it by 0.49 eV, and in the perfect crystal by 0.41 eV, so the defect hardly binds it, and the energy and levels at a charge of +1 aren't counted.", "These numbers aren't settled, and are only for information. With the Fermi level at the valence-band top, the formation energy came out at 2.82 eV at a charge of +2 and 1.30 eV at +1. A localised carrier's energy is from an orbital of the distorted cell without it, and moves with its band edge from r²SCAN to HSE06. Counted from the valence-band top, the runs put the level (+1/0) at 0.49 eV.", "O₂ is taken as no richer than at 1000 K and 1 bar, and all else is at 0 K. With the Fermi level less than 0.20 eV below the conduction-band bottom its energy is below zero, so it would form until it had pushed the Fermi level back."]}, "run_times": {"this_property": ["Our DFT code, r²SCAN single point (22 atoms, 36 k-points): 9 s on 4 vCPUs (AMD EPYC).", "Our DFT code, HSE06 single point with band energies (22 atoms, 36 k-points, bands at 5 k-points): 2.2 min on 16 vCPUs (AMD EPYC).", "Our DFT code, r²SCAN single point with band energies (22 atoms, 80 k-points, bands at 4 k-points): 13 s on 4 vCPUs (AMD EPYC).", "Our DFT code, r²SCAN DFPT Γ-point phonons, permittivity and Born charges with their ground state (22 atoms, 60 k-points, further k-points of its own for the field's response): 64 s on 16 vCPUs (AMD EPYC).", "pydefect, finite-size charge corrections, 27 runs: 2 to 7 s each on 4 vCPUs, summing to 87 s.", "Its runs, timed or not, include those on the perfect crystal, and any on an element, but not those behind its hull of competing phases."]}}